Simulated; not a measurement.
{"formula": "LaScGe", "space_group": "I4/mmm", "property": "surface energy and work function", "of": {"face": "(0 0 1)", "termination": "La, with Ge at 0.97 Å beneath it as cut"}, "method": {"name": "r²SCAN on a slab", "program": "dft", "known_error": "In our r²SCAN tests on four faces of Fe and Ni, work functions were 0.25 to 1.0 eV too low, and Fe's mean surface energy matched measurement; other magnets' are untested."}, "notes": ["The slab was started in the crystal's magnetic order, and no other was tried at the face.", "The surface stress is rough: in our test on one face of a metal, it went from 0.8 to 1.9 N/m with the mesh and the thickness.", "The cut breaks 20.9 La–La (3.91 Å) and 10.5 La–Ge (3.35 Å) bonds per nm², for the two new faces together.", "The slab is bare and stoichiometric. A learned potential (PET-OMat) chose its cut and starting positions, from which r²SCAN relaxed it. A reconstruction may have been missed, and no other thickness was tried.", "The remaining notes are on the crystal's structure and ground state.", "r²SCAN can give a metal moments that are too large, or that the real one lacks, and can choose the wrong order."], "structure": {"cell": {"a": 4.371, "c": 16.376}, "sites": [["La", "4e", 0, 0, 0.1771], ["Sc", "4c", 0, 0.5, 0], ["Ge", "4e", 0, 0, 0.382]], "relaxed_in": "r²SCAN", "starting_structure": "a calculated one from the Materials Project", "slab": {"atoms": 12, "thickness_A": 16.4, "surface_cell": {"a": 4.37, "b": 4.37, "gamma": 90.0}}}, "values": {"surface_energy_J_per_m2": 0.63, "work_function_eV": 2.28, "tensile_surface_stress_averaged_over_directions_N_per_m": 1.4, "outer_atoms_move_out_from_slab_middle_A": {"La": -0.12}}, "ground_state": {"method": "r²SCAN", "program": "dft", "energy_above_hull_meV_per_atom": 0, "magnetic_order": "ferromagnetic"}, "run_times": {"this_property": ["The learned potential PET-OMat, first guess at the structure, which DFT may not use (6 atoms): 12 s on 4 vCPUs (AMD EPYC).", "The learned potential PET-OMat, screening and relaxations of candidate slabs, 3 runs (at most 96 atoms): from 22 s (1 face) to 62 s (12 faces) on 16 vCPUs (Intel Xeon), summing to 1.8 min.", "r²SCAN relaxation in a fixed cell, 6 runs (spin-polarised, cell with vacuum): from 23 s (12 atoms, 81 k-points, 4 steps) to 5.5 min (18 atoms, 45 k-points, 4 steps) on 16 vCPUs (AMD EPYC), summing to 22 min.", "r²SCAN single point, 11 runs (spin-polarised): from 26 s (12 atoms, 169 k-points, cell with vacuum) to 7.3 min (18 atoms, 91 k-points, cell with vacuum) on 16 vCPUs (AMD EPYC), summing to 31 min.", "Together these used 15 vCPU-hours.", "These runs were for 6 cuts of its faces together."]}}